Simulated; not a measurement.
{"formula": "La4ZnGaN", "space_group": "Cmcm", "property": "orbital make-up of the electronic states", "method": {"name": "r²SCAN, with Löwdin's projections of the states", "program": "our DFT code", "known_error": "In our tests on 61 crystals, our DFT code and VASP agreed within 0.05 eV on a centre and 1 point on a share nine times in ten, but another choice of orbitals often changes a share by 10 to 60% of itself, and typically moves a centre by 0.1 eV, or by 0.3 for an early metal's d and 0.7 for a metal's p."}, "notes": ["Our DFT code projects the states on free atoms' orbitals, made orthogonal by Löwdin's method, and our own script averages over energy, so counts and shares are approximate.", "A shell's centre is the mean energy of the middle 80% of its filled states, over all its element's atoms, and its marks are the means around their 10% and 90% points. Its count includes its share of the bonds, so a formally empty shell has one too.", "What a shell has below the lowest energy that is counted, as in the 2s bands of N, O and F, is left out, so its count can be short.", "In our tests against measurement (in arXiv:1505.05245 and arXiv:2007.11150), r²SCAN put the d states of Zn and Cd 1.6 to 3.2 eV too high.", "Energies are from the Fermi level, and states are counted down to −12 eV, or −17 for Zn 3d and Ga 4s. A shell may have gaps between its marks, so its centre is a mean and needn't be a level. Weight in a distant band can pull a mark far out, and the centre too.", "Densities of states are of both spins, and are converged to about 5%, except beside narrow peaks and in dips. Those at the Fermi level are averaged over about 0.1 eV, so beside a steep edge they take in its tail.", "The rest of the states lies in shells that aren't named, such as most elements' outer s, or in no orbital, as between the atoms. Most metals' empty p shells aren't projected on, so their neighbours' counts and shares take in part of that weight.", "The d shell of La is wide enough to take in part of the neighbours' states, so its weight in the filled states and at the Fermi level can be too high.", "The f shell of La is empty in the free atom, so its count is mixed in from other states, and its weight in the filled states and at the Fermi level depends much on the projection."], "structure": {"cell": {"a": 7.287, "b": 14.659, "c": 7.29}, "sites": [["La", "4c", 0, 0.073, 0.25], ["La", "4c", 0, 0.4257, 0.25], ["La", "8d", 0.25, 0.25, 0], ["Zn", "4c", 0, 0.8718, 0.25], ["Ga", "4c", 0, 0.63, 0.25], ["N", "4c", 0, 0.2503, 0.25]], "relaxed_in": "r²SCAN", "starting_structure": "a calculated one from the Alexandria database"}, "values": {"filled_shells": {"La 5d": {"electrons_per_atom": 2.0, "centre_eV": -1.61, "lower_mark_eV": -4.4, "upper_mark_eV": -0.4}, "La 4f": {"electrons_per_atom": 0.2, "centre_eV": -1.56, "lower_mark_eV": -3.7, "upper_mark_eV": -0.3}, "Zn 3d": {"electrons_per_atom": 9.9, "centre_eV": -7.13, "lower_mark_eV": -7.2, "upper_mark_eV": -7.0}, "Ga 4s": {"electrons_per_atom": 1.2, "centre_eV": -5.72, "lower_mark_eV": -6.2, "upper_mark_eV": -4.6}, "Ga 4p": {"electrons_per_atom": 2.3, "centre_eV": -1.09, "lower_mark_eV": -2.0, "upper_mark_eV": -0.3}, "N 2p": {"electrons_per_atom": 3.9, "centre_eV": -3.0, "lower_mark_eV": -3.9, "upper_mark_eV": -1.9}}, "states_at_the_fermi_level_per_eV_per_atom": 0.23, "mean_states_per_eV_per_atom_in_ranges_from_the_fermi_level": {"−1.5 to 0 eV": 0.79, "−0.3 to 0 eV": 0.46, "0 to 0.3 eV": 0.22, "0 to 1.5 eV": 1.01}, "shares_at_the_fermi_level_percent": {"La 5d": 55, "Ga 4p": 24, "La 4f": 9, "N 2p": 1, "Ga 4s": 1, "the rest": 10}, "states_at_the_fermi_level_per_eV_per_atom_of_its_element": {"La 5d": 0.22, "La 4f": 0.038, "Zn 3d": 0.003, "Ga 4s": 0.011, "Ga 4p": 0.4, "N 2p": 0.013}}, "ground_state": {"method": "r²SCAN", "program": "our DFT code", "energy_above_hull_meV_per_atom": 53, "magnetic_order": "none"}, "notes_on_the_results": {"notes": ["Within 1.5 eV of the Fermi level the density of states, per eV and atom and averaged over about 0.1 eV, is highest (2.04) at +1.35 eV. Within 1.5 eV of the Fermi level it is lowest (0.18) at +0.10 eV."]}, "run_times": {"this_property": ["Our DFT code, r²SCAN single point with density of states (14 atoms, 180 k-points, 900-point k-mesh for the density of states): 73 s on 16 vCPUs (Intel Xeon)."]}}